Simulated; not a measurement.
{"material": "amorphous Dy₀.₉Hf₀.₁O₁.₅₅ on GaP", "family": "amorphous insulators on silicon, germanium and other cubic channels", "design": {"channel": "GaP", "host": "Dy", "guest": "Hf", "share": 0.1, "nitrogen": 0}, "what": "one periodic stack of amorphous Dy₀.₉Hf₀.₁O₁.₅₅ and GaP(001), with two interfaces", "formula": "Dy40Ga48Hf4O80P40", "method": "A stack is periodic, with two abrupt interfaces on GaP(001), and has no native oxide, interlayer, hydrogen or fixed charge. Both of the channel's faces end in Ga. The insulator has just enough extra anions to take the electrons of the faces' cut bonds. The insulator was melted and quenched between the faces by the learned potential PET-MAD, with every mass set to 25 u, under restraints that keep the channel whole, its back bonds free of anions, the anions apart and the film unpolarised. Then r²SCAN relaxed it for up to about eight steps at one k-point, with the channel's inner planes held, and lined up the two sides by the potentials at their atoms. The insulator's edges are medians over 6 cells of the glass alone, which PET-MAD quenched and r²SCAN relaxed. They are from PBE0 with 1/ε∞ of exact exchange, in one snapshot of PET-MAD's zero-point and 300 K vibrations. The channel's edges are HSE06's at r²SCAN's lattice, with the valence edge raised as spin–orbit coupling raises r²SCAN's. The code is our DFT code, but for the channel's lattice and spin–orbit shift and the glass's ε∞, which are VASP's.", "check_against_measurements": {"summary": "This method failed its check, against internal photoemission from one group on 12 channels and photoemission from seven groups on silicon. Between channels, a change in the insulator's conduction edge over the channel's valence edge was 0.68 eV off (root mean square), where 0.5 was allowed and predicting no change gives 0.70. A change of insulator was 0.69 eV off for electrons, against 0.64, and 0.87 for holes, against 0.92. Without silica, both were about twice as far off as predicting no change. Against internal photoemission, the conduction edges of insulators other than silica lay 0.5 eV too low on silicon, on average, and 0.5 eV too high on germanium. Barriers for holes were 0.7 eV too high on average, and Al₂O₃'s and HfO₂'s on silicon 0.9 to 2.3 eV too high. Nine of the alloy channels weren't compared, SiGe among them. The channel's gap, which the barrier for electrons subtracts, is unchecked, as are the density, the permittivity and the bonds.", "properties": {}}, "known_limit": "Where our DFT code holds a lanthanide's 4f shell in the core, it uses pslibrary's PAW files with an added f projector. That projector was set by agreement with VASP, so a repeat in VASP isn't wholly independent.", "caveats": ["The potential feels no long-range field, and it sets where the ions near the interface end up, and so the interface's dipole. Melting eight pairs again in r²SCAN moved their mean barriers by up to 0.7 eV, and the standard errors leave that out.", "A stack has a gap if r²SCAN gives it over 0.3 eV at its one k-point. The others are averaged in, and the mean is unsound if they are the majority.", "The learned potential treated Dy as Y. DFT has Dy with its 4f shell in the core, so the edges leave out any 4f levels.", "By our own rule, a cell is partly crystallised if its cations' strongest Bragg peak is over half a perfect crystal's. Glassy ones have 0.15 to 0.4 of it, and some lie between.", "The hybrid's gaps of these glasses can miss those of real films by about 2 eV either way. Silica's is 9.9 eV against a measured 8.9 (Afanas'ev and Stesmans, 2000)."], "this_stack": {"electron_barrier_ev": 1.511, "hole_barrier_ev": 1.781, "r2scan_gap_at_one_k_point_ev": 2.37}, "mean_of_all_stacks": {"electron_barrier_ev": 1.141, "hole_barrier_ev": 2.152, "percent_with_a_gap": 100.0}, "partly_crystallised": false, "strongest_bragg_peak_of_the_cations": 0.369, "mean_atom_of_the_channel_faces": {"bonds_to_insulator_anions": 2.0, "bonds_to_insulator_cations": 0.0, "bonds_along_the_face": 0.0, "share_with_under_four_bonds": 0.0}, "largest_force_left_ev_angstrom": 0.032, "quench_ps": 13.8, "structure_from_learned_potential": {"lattice_angstrom": [[10.9, 0.0, 0.0], [0.0, 10.9, 0.0], [0.0, 0.0, 30.836]], "sites_fractional": [["Ga", 0.0199, 0.0307, 0.4356], ["Ga", 0.2366, 0.2583, 0.4459], ["Ga", 0.0417, 0.5367, 0.4426], ["Ga", 0.2743, 0.7633, 0.44], ["Ga", 0.5082, 0.9935, 0.4371], ["Ga", 0.717, 0.2125, 0.4461], ["Ga", 0.534, 0.5068, 0.4508], ["Ga", 0.7399, 0.7308, 0.4489], ["P", 0.1315, 0.3864, 0.3983], ["P", 0.3794, 0.1364, 0.4015], ["P", 0.131, 0.8777, 0.3984], ["P", 0.3905, 0.6197, 0.4019], ["P", 0.6313, 0.371, 0.4018], ["P", 0.87, 0.13, 0.397], ["P", 0.6363, 0.8654, 0.3983], ["P", 0.8826, 0.6296, 0.4023], ["Ga", 0.0002, 0.2558, 0.354], ["Ga", 0.2567, 0.0079, 0.3548], ["Ga", 0.0018, 0.7533, 0.3542], ["Ga", 0.2594, 0.5061, 0.3541], ["Ga", 0.5024, 0.2548, 0.3548], ["Ga", 0.7525, 0.9983, 0.3533], ["Ga", 0.5031, 0.7486, 0.3544], ["Ga", 0.7556, 0.4985, 0.3561], ["P", 0.125, 0.125, 0.3093], ["P", 0.375, 0.375, 0.3093], ["P", 0.125, 0.625, 0.3093], ["P", 0.375, 0.875, 0.3093], ["P", 0.625, 0.125, 0.3093], ["P", 0.875, 0.375, 0.3093], ["P", 0.625, 0.625, 0.3093], ["P", 0.875, 0.875, 0.3093], ["Ga", 0.0, 0.0, 0.2651], ["Ga", 0.25, 0.25, 0.2651], ["Ga", 0.0, 0.5, 0.2651], ["Ga", 0.25, 0.75, 0.2651], ["Ga", 0.5, 0.0, 0.2651], ["Ga", 0.75, 0.25, 0.2651], ["Ga", 0.5, 0.5, 0.2651], ["Ga", 0.75, 0.75, 0.2651], ["P", 0.125, 0.375, 0.2209], ["P", 0.375, 0.125, 0.2209], ["P", 0.125, 0.875, 0.2209], ["P", 0.375, 0.625, 0.2209], ["P", 0.625, 0.375, 0.2209], ["P", 0.875, 0.125, 0.2209], ["P", 0.625, 0.875, 0.2209], ["P", 0.875, 0.625, 0.2209], ["Ga", 0.0, 0.25, 0.1767], ["Ga", 0.25, 0.0, 0.1767], ["Ga", 0.0, 0.75, 0.1767], ["Ga", 0.25, 0.5, 0.1767], ["Ga", 0.5, 0.25, 0.1767], ["Ga", 0.75, 0.0, 0.1767], ["Ga", 0.5, 0.75, 0.1767], ["Ga", 0.75, 0.5, 0.1767], ["P", 0.125, 0.125, 0.1326], ["P", 0.375, 0.375, 0.1326], ["P", 0.125, 0.625, 0.1326], ["P", 0.375, 0.875, 0.1326], ["P", 0.625, 0.125, 0.1326], ["P", 0.875, 0.375, 0.1326], ["P", 0.625, 0.625, 0.1326], ["P", 0.875, 0.875, 0.1326], ["Ga", 0.0053, 0.999, 0.0876], ["Ga", 0.2454, 0.2544, 0.0886], ["Ga", 0.9948, 0.5081, 0.0877], ["Ga", 0.2496, 0.7507, 0.0884], ["Ga", 0.5019, 0.9993, 0.087], ["Ga", 0.754, 0.2425, 0.0888], ["Ga", 0.503, 0.497, 0.0884], ["Ga", 0.753, 0.7471, 0.0867], ["P", 0.1256, 0.3901, 0.0439], ["P", 0.3706, 0.1305, 0.045], ["P", 0.1286, 0.873, 0.0411], ["P", 0.3823, 0.6315, 0.0449], ["P", 0.6173, 0.3554, 0.0464], ["P", 0.8886, 0.1302, 0.043], ["P", 0.632, 0.874, 0.0415], ["P", 0.8742, 0.625, 0.0384], ["Ga", 0.9935, 0.2837, 0.9992], ["Ga", 0.271, 0.994, 0.0004], ["Ga", 0.9895, 0.7727, 0.9928], ["Ga", 0.2632, 0.5039, 0.0013], ["Ga", 0.4734, 0.2626, 0.9968], ["Ga", 0.7757, 0.9912, 0.0011], ["Ga", 0.4929, 0.7603, 0.9971], ["Ga", 0.7459, 0.4718, 0.0051], ["O", 0.7653, 0.4845, 0.5563], ["O", 0.2413, 0.5748, 0.9465], ["O", 0.2379, 0.3135, 0.5041], ["O", 0.3475, 0.1204, 0.5472], ["Dy", 0.6506, 0.5078, 0.7929], ["O", 0.1836, 0.93, 0.7893], ["Dy", 0.1314, 0.1076, 0.5323], ["Dy", 0.3968, 0.926, 0.5343], ["O", 0.2147, 0.237, 0.6657], ["O", 0.6524, 0.5205, 0.7193], ["O", 0.3287, 0.8956, 0.6052], ["O", 0.3252, 0.9585, 0.7001], ["O", 0.9666, 0.9915, 0.4908], ["O", 0.5244, 0.0815, 0.6719], ["Dy", 0.524, 0.9414, 0.7235], ["O", 0.5931, 0.4852, 0.8715], ["Dy", 0.1515, 0.8718, 0.7188], ["Dy", 0.0156, 0.229, 0.6342], ["O", 0.1516, 0.6547, 0.4722], ["O", 0.9071, 0.0326, 0.882], ["O", 0.3904, 0.8808, 0.4645], ["O", 0.1393, 0.0602, 0.6079], ["O", 0.0296, 0.4224, 0.5811], ["Dy", 0.7628, 0.4708, 0.9068], ["Dy", 0.8466, 0.7984, 0.7755], ["O", 0.0169, 0.732, 0.7534], ["O", 0.4572, 0.8644, 0.7862], ["Dy", 0.5266, 0.2823, 0.8649], ["Dy", 0.9952, 0.5996, 0.6225], ["Dy", 0.4488, 0.5128, 0.9255], ["O", 0.1361, 0.1306, 0.4605], ["O", 0.6102, 0.6192, 0.616], ["O", 0.7994, 0.2501, 0.4966], ["Dy", 0.4579, 0.746, 0.6244], ["O", 0.9387, 0.3805, 0.8846], ["O", 0.0569, 0.0461, 0.7157], ["Dy", 0.6715, 0.1633, 0.6351], ["O", 0.636, 0.5034, 0.9607], ["O", 0.7266, 0.0095, 0.5907], ["Dy", 0.0338, 0.0266, 0.8264], ["Dy", 0.8725, 0.1101, 0.7298], ["O", 0.6605, 0.8943, 0.8773], ["O", 0.5054, 0.3252, 0.6566], ["O", 0.7153, 0.2442, 0.7194], ["O", 0.409, 0.9025, 0.9789], ["O", 0.8928, 0.5655, 0.6863], ["O", 0.1126, 0.6854, 0.568], ["O", 0.815, 0.7813, 0.5008], ["Dy", 0.5444, 0.0069, 0.9274], ["O", 0.2397, 0.679, 0.7465], ["O", 0.3741, 0.4299, 0.7269], ["O", 0.7143, 0.0781, 0.9549], ["O", 0.8258, 0.7226, 0.6128], ["Dy", 0.1495, 0.2206, 0.7356], ["O", 0.7195, 0.2289, 0.8716], ["Dy", 0.6182, 0.4259, 0.6086], ["O", 0.9949, 0.1949, 0.7882], ["Dy", 0.7225, 0.6793, 0.6758], ["Dy", 0.3291, 0.0784, 0.6442], ["O", 0.0002, 0.4659, 0.4958], ["O", 0.9493, 0.197, 0.5604], ["O", 0.6354, 0.6218, 0.4766], ["Dy", 0.5145, 0.7528, 0.837], ["O", 0.2324, 0.0083, 0.9428], ["O", 0.0652, 0.2301, 0.9488], ["O", 0.8364, 0.9936, 0.7888], ["Dy", 0.175, 0.4954, 0.538], ["O", 0.4717, 0.7097, 0.9394], ["Hf", 0.4178, 0.294, 0.5387], ["O", 0.3624, 0.6112, 0.6574], ["O", 0.7788, 0.3539, 0.6404], ["O", 0.0651, 0.8092, 0.6512], ["O", 0.9728, 0.9091, 0.5703], ["O", 0.5652, 0.0847, 0.7728], ["O", 0.4694, 0.1939, 0.9416], ["O", 0.3368, 0.4148, 0.5781], ["O", 0.3743, 0.391, 0.9789], ["O", 0.5292, 0.342, 0.7977], ["O", 0.4756, 0.4063, 0.493], ["Dy", 0.3171, 0.42, 0.6545], ["O", 0.1314, 0.5075, 0.6613], ["Dy", 0.3523, 0.0387, 0.8086], ["Hf", 0.1435, 0.8702, 0.5963], ["O", 0.3129, 0.7773, 0.8642], ["Dy", 0.8648, 0.8337, 0.8972], ["Dy", 0.6965, 0.6847, 0.5518], ["O", 0.3268, 0.2055, 0.7691], ["Dy", 0.869, 0.1903, 0.9177], ["O", 0.8567, 0.3688, 0.9733], ["Dy", 0.8699, 0.914, 0.6331], ["Dy", 0.0792, 0.555, 0.7252], ["Dy", 0.9889, 0.3809, 0.8146], ["Dy", 0.5107, 0.2595, 0.7303], ["O", 0.6959, 0.6998, 0.8063], ["O", 0.1925, 0.9083, 0.5297], ["O", 0.1417, 0.4061, 0.7691], ["Dy", 0.0185, 0.8011, 0.5102], ["O", 0.625, 0.0811, 0.4725], ["O", 0.4862, 0.0795, 0.8633], ["Hf", 0.8087, 0.4005, 0.7059], ["O", 0.2007, 0.1181, 0.8541], ["O", 0.5409, 0.7674, 0.6891], ["O", 0.0658, 0.7495, 0.9393], ["Dy", 0.8073, 0.0569, 0.5297], ["Dy", 0.1607, 0.7357, 0.8132], ["Dy", 0.0554, 0.552, 0.9071], ["O", 0.5729, 0.2577, 0.572], ["O", 0.9692, 0.3021, 0.7031], ["Dy", 0.3301, 0.4185, 0.7987], ["O", 0.8644, 0.1063, 0.6562], ["O", 0.8676, 0.6302, 0.9056], ["Dy", 0.2685, 0.7952, 0.9299], ["O", 0.7874, 0.86, 0.7039], ["O", 0.4538, 0.5882, 0.7983], ["O", 0.3473, 0.3675, 0.8771], ["O", 0.114, 0.5509, 0.8423], ["O", 0.9815, 0.8198, 0.8385], ["Dy", 0.2446, 0.1959, 0.9141], ["Hf", 0.8911, 0.3702, 0.536], ["Dy", 0.4224, 0.628, 0.7261], ["O", 0.5274, 0.7915, 0.5565], ["O", 0.8684, 0.8753, 0.9717], ["O", 0.8458, 0.4495, 0.7732], ["Dy", 0.686, 0.0541, 0.8303]]}, "structure_after_r2scan": {"lattice_angstrom": [[10.9, 0.0, 0.0], [0.0, 10.9, 0.0], [0.0, 0.0, 30.836]], "sites_fractional": [["Ga", 0.0125, 0.0277, 0.4354], ["Ga", 0.2265, 0.256, 0.4467], ["Ga", 0.031, 0.5356, 0.4429], ["Ga", 0.2646, 0.7619, 0.4409], ["Ga", 0.4989, 0.99, 0.438], ["Ga", 0.7076, 0.2102, 0.4459], ["Ga", 0.5205, 0.5028, 0.4505], ["Ga", 0.7265, 0.7269, 0.4496], ["P", 0.1254, 0.3863, 0.3986], ["P", 0.3734, 0.1355, 0.4021], ["P", 0.1256, 0.8765, 0.398], ["P", 0.3831, 0.6198, 0.402], ["P", 0.6253, 0.3704, 0.4018], ["P", 0.8641, 0.13, 0.3969], ["P", 0.6293, 0.8645, 0.3986], ["P", 0.8746, 0.6302, 0.4022], ["Ga", 0.9975, 0.2539, 0.3544], ["Ga", 0.2536, 0.0057, 0.3551], ["Ga", 0.9985, 0.7509, 0.3543], ["Ga", 0.2559, 0.5039, 0.3544], ["Ga", 0.4994, 0.2521, 0.3551], ["Ga", 0.7493, 0.996, 0.3536], ["Ga", 0.4995, 0.7462, 0.3545], ["Ga", 0.7524, 0.4963, 0.3564], ["P", 0.125, 0.125, 0.3093], ["P", 0.375, 0.375, 0.3093], ["P", 0.125, 0.625, 0.3093], ["P", 0.375, 0.875, 0.3093], ["P", 0.625, 0.125, 0.3093], ["P", 0.875, 0.375, 0.3093], ["P", 0.625, 0.625, 0.3093], ["P", 0.875, 0.875, 0.3093], ["Ga", 0.0, 0.0, 0.2651], ["Ga", 0.25, 0.25, 0.2651], ["Ga", 0.0, 0.5, 0.2651], ["Ga", 0.25, 0.75, 0.2651], ["Ga", 0.5, 0.0, 0.2651], ["Ga", 0.75, 0.25, 0.2651], ["Ga", 0.5, 0.5, 0.2651], ["Ga", 0.75, 0.75, 0.2651], ["P", 0.125, 0.375, 0.2209], ["P", 0.375, 0.125, 0.2209], ["P", 0.125, 0.875, 0.2209], ["P", 0.375, 0.625, 0.2209], ["P", 0.625, 0.375, 0.2209], ["P", 0.875, 0.125, 0.2209], ["P", 0.625, 0.875, 0.2209], ["P", 0.875, 0.625, 0.2209], ["Ga", 0.0, 0.25, 0.1767], ["Ga", 0.25, 0.0, 0.1767], ["Ga", 0.0, 0.75, 0.1767], ["Ga", 0.25, 0.5, 0.1767], ["Ga", 0.5, 0.25, 0.1767], ["Ga", 0.75, 0.0, 0.1767], ["Ga", 0.5, 0.75, 0.1767], ["Ga", 0.75, 0.5, 0.1767], ["P", 0.125, 0.125, 0.1326], ["P", 0.375, 0.375, 0.1326], ["P", 0.125, 0.625, 0.1326], ["P", 0.375, 0.875, 0.1326], ["P", 0.625, 0.125, 0.1326], ["P", 0.875, 0.375, 0.1326], ["P", 0.625, 0.625, 0.1326], ["P", 0.875, 0.875, 0.1326], ["Ga", 0.0042, 0.0009, 0.0864], ["Ga", 0.2462, 0.2523, 0.0874], ["Ga", 0.9948, 0.5064, 0.0875], ["Ga", 0.2487, 0.7516, 0.0874], ["Ga", 0.5026, 0.9966, 0.0863], ["Ga", 0.7536, 0.2428, 0.0885], ["Ga", 0.4997, 0.4995, 0.0881], ["Ga", 0.7517, 0.7482, 0.0863], ["P", 0.1177, 0.3823, 0.0429], ["P", 0.3747, 0.1284, 0.0434], ["P", 0.1274, 0.8738, 0.0395], ["P", 0.3776, 0.6299, 0.043], ["P", 0.6153, 0.3574, 0.0473], ["P", 0.8834, 0.1294, 0.0411], ["P", 0.627, 0.8677, 0.0397], ["P", 0.8739, 0.6253, 0.0389], ["Ga", 0.9804, 0.2852, 0.9951], ["Ga", 0.274, 0.9916, 0.9986], ["Ga", 0.9858, 0.7704, 0.9915], ["Ga", 0.2538, 0.4985, 0.0014], ["Ga", 0.4776, 0.2653, 0.9961], ["Ga", 0.7711, 0.9858, 1.0], ["Ga", 0.4892, 0.7514, 0.9918], ["Ga", 0.7383, 0.4792, 0.0061], ["O", 0.7429, 0.483, 0.5563], ["O", 0.2299, 0.5613, 0.9454], ["O", 0.2162, 0.3098, 0.5052], ["O", 0.3266, 0.1204, 0.5503], ["Dy", 0.6294, 0.5042, 0.7937], ["O", 0.1618, 0.9236, 0.7885], ["Dy", 0.1141, 0.1077, 0.5323], ["Dy", 0.3769, 0.9253, 0.5359], ["O", 0.1879, 0.234, 0.6652], ["O", 0.6251, 0.5126, 0.7191], ["O", 0.3051, 0.8929, 0.606], ["O", 0.3009, 0.9638, 0.702], ["O", 0.9554, 0.9896, 0.4899], ["O", 0.5052, 0.0536, 0.6635], ["Dy", 0.4949, 0.9397, 0.7211], ["O", 0.5825, 0.472, 0.8724], ["Dy", 0.1262, 0.8679, 0.7183], ["Dy", 0.9922, 0.2217, 0.6342], ["O", 0.1406, 0.6536, 0.4724], ["O", 0.9169, 0.0243, 0.8864], ["O", 0.3796, 0.8799, 0.4654], ["O", 0.1157, 0.0569, 0.608], ["O", 0.0099, 0.4247, 0.5806], ["Dy", 0.7496, 0.4831, 0.9101], ["Dy", 0.8226, 0.7918, 0.7757], ["O", 0.994, 0.7295, 0.7521], ["O", 0.4709, 0.8796, 0.7944], ["Dy", 0.515, 0.275, 0.8635], ["Dy", 0.972, 0.5979, 0.6222], ["Dy", 0.4323, 0.4988, 0.9259], ["O", 0.1307, 0.1244, 0.46], ["O", 0.5881, 0.6174, 0.6166], ["O", 0.7871, 0.2493, 0.4964], ["Dy", 0.4368, 0.7454, 0.626], ["O", 0.9025, 0.376, 0.8818], ["O", 0.0303, 0.0408, 0.716], ["Dy", 0.6486, 0.1578, 0.6335], ["O", 0.6225, 0.5184, 0.9638], ["O", 0.7093, 0.0071, 0.5891], ["Dy", 0.0066, 0.021, 0.8239], ["Dy", 0.8456, 0.1062, 0.7299], ["O", 0.6374, 0.8876, 0.8793], ["O", 0.4742, 0.309, 0.6552], ["O", 0.6879, 0.2382, 0.7166], ["O", 0.4095, 0.8984, 0.9753], ["O", 0.8683, 0.56, 0.6857], ["O", 0.089, 0.6849, 0.5672], ["O", 0.798, 0.7793, 0.5014], ["Dy", 0.5336, 0.0153, 0.9261], ["O", 0.2176, 0.6762, 0.7465], ["O", 0.345, 0.4255, 0.7257], ["O", 0.7102, 0.0709, 0.9535], ["O", 0.8021, 0.7203, 0.6125], ["Dy", 0.1234, 0.2187, 0.7351], ["O", 0.6928, 0.1806, 0.865], ["Dy", 0.5908, 0.4227, 0.6094], ["O", 0.9656, 0.1911, 0.7863], ["Dy", 0.6997, 0.675, 0.6758], ["Dy", 0.3086, 0.0786, 0.6429], ["O", 0.982, 0.4672, 0.4956], ["O", 0.9323, 0.1968, 0.5604], ["O", 0.6201, 0.6186, 0.4765], ["Dy", 0.4932, 0.743, 0.8415], ["O", 0.2339, 0.0102, 0.9412], ["O", 0.0492, 0.2398, 0.9433], ["O", 0.8037, 0.9869, 0.7877], ["Dy", 0.1549, 0.497, 0.5381], ["O", 0.4524, 0.6995, 0.9341], ["Hf", 0.3968, 0.2938, 0.5384], ["O", 0.343, 0.6051, 0.6566], ["O", 0.7514, 0.3513, 0.6397], ["O", 0.0415, 0.8046, 0.6503], ["O", 0.9514, 0.9086, 0.5691], ["O", 0.5225, 0.0923, 0.7671], ["O", 0.4893, 0.2132, 0.9391], ["O", 0.3192, 0.4168, 0.5776], ["O", 0.3672, 0.3858, 0.9808], ["O", 0.5053, 0.343, 0.7968], ["O", 0.4521, 0.3997, 0.49], ["Dy", 0.2904, 0.4154, 0.6538], ["O", 0.1085, 0.5076, 0.6614], ["Dy", 0.3238, 0.0391, 0.8071], ["Hf", 0.1205, 0.8685, 0.596], ["O", 0.2878, 0.7747, 0.8618], ["Dy", 0.8426, 0.8367, 0.8966], ["Dy", 0.6761, 0.6831, 0.5529], ["O", 0.2971, 0.2112, 0.7707], ["Dy", 0.844, 0.1833, 0.9125], ["O", 0.8465, 0.3795, 0.9717], ["Dy", 0.8474, 0.9109, 0.633], ["Dy", 0.0545, 0.5514, 0.7252], ["Dy", 0.9618, 0.3757, 0.8137], ["Dy", 0.4844, 0.2645, 0.7305], ["O", 0.6757, 0.6932, 0.8089], ["O", 0.1749, 0.9064, 0.5299], ["O", 0.1152, 0.4034, 0.7687], ["Dy", 0.0008, 0.7981, 0.5098], ["O", 0.6181, 0.0772, 0.4716], ["O", 0.4494, 0.0776, 0.8635], ["Hf", 0.7834, 0.395, 0.7051], ["O", 0.1718, 0.1173, 0.8502], ["O", 0.5161, 0.7594, 0.6915], ["O", 0.0636, 0.7403, 0.9392], ["Dy", 0.7956, 0.0546, 0.5292], ["Dy", 0.1347, 0.7303, 0.813], ["Dy", 0.0431, 0.5433, 0.9086], ["O", 0.5536, 0.2584, 0.5702], ["O", 0.9434, 0.2972, 0.7022], ["Dy", 0.3032, 0.4127, 0.8007], ["O", 0.8407, 0.1028, 0.6558], ["O", 0.8613, 0.6352, 0.9062], ["Dy", 0.2589, 0.7923, 0.9286], ["O", 0.7661, 0.8537, 0.7024], ["O", 0.4317, 0.5858, 0.799], ["O", 0.3297, 0.3591, 0.8756], ["O", 0.095, 0.543, 0.843], ["O", 0.953, 0.8157, 0.8352], ["Dy", 0.2229, 0.1912, 0.9095], ["Hf", 0.8721, 0.3717, 0.5363], ["Dy", 0.3997, 0.6172, 0.7262], ["O", 0.5027, 0.7855, 0.5573], ["O", 0.8615, 0.8681, 0.9706], ["O", 0.8219, 0.4457, 0.7718], ["Dy", 0.6314, 0.0239, 0.8227]]}, "definitions": "The barrier for holes is the channel's valence edge less the insulator's, and that for electrons is the insulator's conduction edge less the channel's. By our own rule, the glass's valence edge passes over one filled level for every 20 anions, which in oxides usually puts it 0.2 to 0.7 eV under the highest, and with nitrogen can put it further. Its conduction edge passes over up to as many empty levels that are spread over fewer than ten atoms.", "run_times": ["r²SCAN and HSE06 on the channel's crystal in our DFT code (8 atoms): 15 s on 16 vCPUs (AMD EPYC).", "melt, quench and vibrations of the glass with PET-MAD, 6 runs (97 atoms): 1,335 to 1,439 s each on 4 vCPUs (AMD EPYC).", "r²SCAN relaxation of the glass in our DFT code, 6 runs (97 atoms): 155 to 1,156 s each on 16 vCPUs (AMD EPYC, Intel Xeon).", "levels of the glass in our DFT code, once with HSE06 and twice with dielectric-dependent PBE0, 6 runs (97 atoms): 269 to 826 s each on 16 vCPUs (AMD EPYC, Intel Xeon).", "melt and quench of the insulator on the channel with PET-MAD, 10 runs (212 atoms): 507 to 1,205 s each on 16 vCPUs (AMD EPYC, Intel Xeon).", "r²SCAN relaxation of the stack in our DFT code, 10 runs (212 atoms): 209 to 507 s each on 16 vCPUs (AMD EPYC, Intel Xeon)."]}